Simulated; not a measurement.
{"formula": "CaY2Se3", "space_group": "P-3m1", "property": "orbital make-up of the electronic states", "method": {"name": "r²SCAN, with Löwdin's projections of the states", "program": "our DFT code", "known_error": "In our tests on 61 crystals, our DFT code and VASP agreed within 0.05 eV on a centre and 1 point on a share nine times in ten, but another choice of orbitals often changes a share by 10 to 60% of itself, and typically moves a centre by 0.1 eV, or by 0.3 for an early metal's d and 0.7 for a metal's p."}, "notes": ["Our DFT code projects the states on free atoms' orbitals, made orthogonal by Löwdin's method, and our own script averages over energy, so counts and shares are approximate.", "A shell's centre is the mean energy of the middle 80% of its filled states, over all its element's atoms, and its marks are the means around their 10% and 90% points. Its count includes its share of the bonds, so a formally empty shell has one too.", "Energies are from the Fermi level, and states are counted down to −17 eV. A shell may have gaps between its marks, so its centre is a mean and needn't be a level. Weight in a distant band can pull a mark far out, and the centre too.", "Densities of states are of both spins, and are converged to about 5%, except beside narrow peaks and in dips. Those at the Fermi level are averaged over about 0.1 eV, so beside a steep edge they take in its tail.", "The rest of the states lies in shells that aren't named, such as most elements' outer s, or in no orbital, as between the atoms. Most metals' empty p shells aren't projected on, so their neighbours' counts and shares take in part of that weight.", "The empty d shell of Ca is projected on for the shares, and not for the counts.", "The d shells of Ca and Y are wide enough to take in part of the neighbours' states, so their weight in the filled states and at the Fermi level can be too high.", "These states are calculated without spin–orbit coupling, which would split Se 4p."], "values": {"filled_shells": {"Y 4d": {"electrons_per_atom": 2.2, "centre_eV": null, "lower_mark_eV": null, "upper_mark_eV": -0.4}, "Se 4p": {"electrons_per_atom": 4.9, "centre_eV": -5.0, "lower_mark_eV": -6.2, "upper_mark_eV": -4.0}}, "states_at_the_fermi_level_per_eV_per_atom": 0.32, "mean_states_per_eV_per_atom_in_ranges_from_the_fermi_level": {"−1.5 to 0 eV": 0.21, "−0.3 to 0 eV": 0.2, "0 to 0.3 eV": 0.43, "0 to 1.5 eV": 0.6}, "shares_at_the_fermi_level_percent": {"Y 4d": 78, "Ca 3d": 9, "Se 4p": 6, "the rest": 7}, "states_at_the_fermi_level_per_eV_per_atom_of_its_element": {"Ca 3d": 0.17, "Y 4d": 0.74, "Se 4p": 0.039}}, "structure": {"cell": {"a": 4.115, "c": 10.051}, "sites": [["Ca", "1a", 0, 0, 0], ["Y", "2d", "1/3", "2/3", 0.3465], ["Se", "1b", 0, 0, 0.5], ["Se", "2d", "1/3", "2/3", 0.8286]], "relaxed_in": "r²SCAN", "starting_structure": "a calculated one from the Open Quantum Materials Database"}, "ground_state": {"method": "r²SCAN", "program": "our DFT code", "energy_above_hull_meV_per_atom": 0, "magnetic_order": "none"}, "notes_on_the_results": {"notes": ["Part of Y 4d lies far down, among the s bands, which pull its lower mark down to −10.9 eV, and can pull its centre too, which comes out at −3.82 eV, so neither is given as a value.", "Within 1.5 eV of the Fermi level the density of states, per eV and atom and averaged over about 0.1 eV, is highest (0.96) at +1.30 eV. Within 1.5 eV of the Fermi level it is lowest (0.10) at the lower end of that range."]}, "run_times": {"this_property": ["Our DFT code, r²SCAN single point with density of states, 2 runs (6 atoms, 400 k-points, 2,268-point k-mesh for the density of states): 10 to 11 s each on 16 vCPUs (AMD EPYC).", "Of these, the runs added for the analysis of the shells (methods run: r²SCAN) used 2.9 vCPU-minutes.", "Of these, the runs added for the analysis of the Fermi level (methods run: r²SCAN) used 2.7 vCPU-minutes.", "A calculation may also rest on runs that weren't added for it."]}}